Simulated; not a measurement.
{"formula": "Y6NiBr10", "space_group": "P-1", "property": "refractive index and optical absorption", "method": {"name": "r²SCAN+rVV10 by independent particles, moved to HSE06's gap, without excitons, local fields, phonons or spin–orbit coupling", "program": "dft", "known_error": "In our tests on 54 crystals with direct gaps over 1.2 eV, it missed the refractive index measured below the gap by 3% on average, while Abbe numbers were about a quarter too high, and absorption near the edge was often only half the measured."}, "notes": ["The onsets share the error of HSE06's gap. In our tests on eight compounds of Cr, Fe, Co or Ni without moments, HSE06's gap was always wider than the measured one, by 0.5 to 2.3 eV, about as much as it lay above plain r²SCAN's.", "Coordinates of k are in the reciprocal axes of the conventional cell."], "caution": "Some of these results are doubtful; see the notes after them.", "values": {"refractive_index_at_long_wavelengths": 2.63, "electronic_permittivity": 6.93, "refractive_index_at_589_nm": 1.69, "refractive_index_at_589_nm_by_polarisation": {"at 45° from c": 1.57, "at 42° from a": 1.79, "at 30° from b": 1.75}, "birefringence_at_long_wavelengths": 0.143, "birefringence_at_589_nm": 0.222, "abbe_number": null, "onset_of_direct_absorption_at_1_per_μm_eV": 0.97, "onset_above_band_gap_eV": 0.12, "onset_of_direct_absorption_at_10_per_μm_eV": 1.2, "direct_absorption_at_589_nm_per_μm": 9.9, "efficiency_of_an_ideal_solar_cell_0.5_μm_thick_by_direct_absorption_percent": 25.7}, "structure": {"cell": {"a": 7.186, "b": 8.978, "c": 8.983, "alpha": 108.51, "beta": 97.21, "gamma": 105.97}, "sites": [["Y", "2i", 0.0253, 0.6999, 0.9053], ["Y", "2i", 0.1215, 0.0418, 0.7513], ["Y", "2i", 0.3638, 0.1378, 0.1791], ["Ni", "1a", 0, 0, 0], ["Br", "2i", 0.0887, 0.3715, 0.8194], ["Br", "2i", 0.2064, 0.7315, 0.6402], ["Br", "2i", 0.2662, 0.0862, 0.4654], ["Br", "2i", 0.3684, 0.4676, 0.2777], ["Br", "2i", 0.4493, 0.8165, 0.0892]], "relaxed_in": "r²SCAN+rVV10", "starting_structure": "a calculated one from the Materials Project"}, "ground_state": {"method": "r²SCAN+rVV10", "program": "dft", "energy_above_hull_meV_per_atom": 0, "magnetic_order": "none"}, "notes_on_the_results": {"notes": ["Every transition is moved up by 0.31 eV, which makes the least direct gap 0.96 eV, as in HSE06. The band gap in HSE06 is 0.85 eV, and without phonons nothing is absorbed between the two.", "The transition across r²SCAN+rVV10's least direct gap, at the zone-boundary point k = (0.5, −0.5, 0), is weak: its Kane energy 2|p|²/m is 0.28 eV, as a mean over polarisations. The first transition at that point whose mean Kane energy is 1 eV or more lies 2.98 eV higher.", "Some polarisation reaches 1 per μm at 0.96 eV, and at 1.10 eV all of them do, a spread of 0.14 eV. The first polarisation lies at 8° from c and the last at 8° from a, 83° apart.", "Up to 8 eV, the mean ε₂, smoothed, has peaks of 7.6 at 1.4 eV, 2.1 at 2.7 eV, 4.4 at 4.2 eV and 3.9 at 5.6 eV.", "Light of 589 nm lies above the direct gap, so the index there is the real part of a complex one, which we haven't tested and which can change fast with the wavelength. The mean index rises by 0.6069 from 656 to 486 nm, for an Abbe number of 1.1, which doesn't count, since the crystal absorbs at or near those wavelengths.", "Sunlight (AM1.5G) offers 52.3 mA/cm² above the band gap of 0.85 eV, of which a film 500 nm thick on a mirror, with no reflection at its front, absorbs 49.2 by direct transitions. With only the radiative loss of a perfect absorber with that gap, a film's efficiency would be 25.7%.", "The remaining notes are on the crystal's structure and ground state.", "At its size, the gap in r²SCAN+rVV10 is typically 20 to 40% too narrow, by our tests, and can be under half the real one."]}, "run_times": {"this_property": ["HSE06 single point with band energies (17 atoms, 3×3×3 k-mesh, bands at 8 k-points): 35 s on 32 vCPUs (AMD EPYC).", "HSE06 single point (17 atoms, 3×3×3 k-mesh): 2.4 min on 32 vCPUs (AMD EPYC).", "r²SCAN+rVV10 single point with independent-particle optics, 2 runs (17 atoms, 80 k-points): 31 s (1 k-point for the optics, 63 empty bands) and 13 min (125 empty bands) on 16 vCPUs (AMD EPYC).", "Together these used 5.1 vCPU-hours."]}}